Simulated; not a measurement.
{"material": "amorphous La₅₂Al₄₈ oxynitride with 18% N", "nominal_atomic_percent": {"Al": 20.2, "La": 21.88, "N": 10.42, "O": 47.49}, "how_its_cells_were_made": "The learned potential PET-MAD-S 1.6 cooled 6 melts of about 101 atoms (starting temperature 3500 to 4100 K) at 77 to 90 K/ps, with its pressure corrected to DFT's, to 45% of their starting temperature, and then to 300 K in a few ps. VASP, in r²SCAN+rVV10 without spin, then relaxed each glass's atoms and volume at 0 K. Springs kept the hot anions from pairing. So fast a quench leaves more disorder than a real glass has, and the composition may really crystallise or unmix.", "cells": 6, "density": {"method": "The volume that VASP's r²SCAN+rVV10 gave after the learned potential's quench.", "known_error": "It was 4% from the measured density (root mean square) in 45 oxide glasses and dense films.", "g_per_cm3": 5.02}, "thermal_conductivity": {"method": "Calculated by the harmonic theory of Allen and Feldman, in r²SCAN+rVV10 without spin, by our plane-wave PAW DFT code. That relaxed each cell's atoms again at its volume, to 0.003 eV/Å, and found its force constants by perturbation theory, at 500 eV and Γ. They were interpolated to 4×4×4 wavevectors, with the long-ranged forces of the Born charges. A mode's diffusivity sums its couplings to the others by the heat flux, and we gave that sum's delta function a Gaussian's standard deviation of 1 to 1.1 meV, which is four spacings of the lower half of the modes. The modes have Bose–Einstein statistics, and the structure is frozen at every temperature. Anharmonicity, the long free paths of sound waves, any electrons' heat and a film's interfaces are left out.", "known_error": "It usually reads low, and it failed its check on films. For about 55 bulk oxide glasses at room temperature, it gave a median 0.8 of the measured value, and 0.65 to 1.1 for eight in ten. About a quarter of those were measured as diffusivities, which we multiplied by our own heat capacities. For 19 oxide and nitride films the median was 0.8 too, but that range was 0.5 to 1.6, and it predicted the changes between one laboratory's films no better than assuming none. In–Zn and In–Ga–Zn oxides read 0.45 to 0.75, and no oxide of Hf or Zr could be checked. Other temperatures are nearly unchecked, and the cold values can be much lower still, as Si₃N₄'s was at 100 K.", "numerical_tests": "In tests on three to fourteen oxide cells each, other k-points, a higher cutoff or HSE06 moved the value at 300 K by under 2%. Twice the atoms moved Al₂O₃'s by 2%, and SiO₂'s by −1 ± 8%. VASP's force constants, with our own sum, agreed within 3% in two cells.", "at_300_k_w_per_m_k": 0.743, "its_standard_error_over_the_cells": 0.01, "by_cell_at_300_k_w_per_m_k": {"1": 0.724, "2": 0.727, "3": 0.762, "4": 0.746, "5": 0.781, "6": 0.714}, "thermal_diffusivity_at_300_k_mm2_per_s": 0.356, "by_temperature_w_per_m_k": {"100 K": 0.371, "150 K": 0.516, "200 K": 0.62, "250 K": 0.692, "300 K": 0.743, "400 K": 0.805, "500 K": 0.84, "600 K": 0.86}}, "minimum_thermal_conductivity": {"method": "Cahill and Pohl's formula, for comparison, with the speeds of sound from Voigt's averages of VASP's r²SCAN+rVV10 elastic constants. For those a learned potential proposed how the ions follow a strain.", "known_error": "For about 75 oxides and nitrides, the value at 300 K was a median 1.0 times the measured one, and 0.7 to 1.6 for eight in ten. Such cells' Young's moduli average about a fifth under the measured ones, so the speeds are probably a tenth low.", "longitudinal_and_transverse_speeds_km_per_s": [5.21, 2.69], "at_300_k_w_per_m_k": 0.87, "at_high_temperature_w_per_m_k": 0.97}, "thermodynamics": {"method": "Our harmonic sums over the same r²SCAN+rVV10 modes of our DFT code, at constant volume.", "known_error": "They weren't checked against measurements. They leave out anharmonicity, expansion, the glass transition and the configurational entropy.", "heat_capacity_j_per_g_k": {"100 K": 0.182, "150 K": 0.266, "200 K": 0.331, "250 K": 0.38, "300 K": 0.416, "400 K": 0.464, "500 K": 0.492, "600 K": 0.509}, "vibrational_entropy_at_300_k_j_per_k_and_mole_of_atoms": 20.6, "zero_point_energy_mev_per_atom": 69.1}, "vibrations": {"method": "Our sums over the same harmonic r²SCAN+rVV10 modes and Allen–Feldman diffusivities of our DFT code, with the cells pooled. A participation ratio is 1 where all atoms share a mode's energy equally.", "known_error": "They weren't checked against measurements. In four cells of various glasses, VASP's wavenumbers agreed within about 5 cm⁻¹ (root mean square). So small a cell describes the lowest band poorly, and overstates a localised mode's participation ratio.", "columns": ["per cent of the modes", "their mean diffusivity in mm²/s", "per cent of the conductivity at 300 K", "their mean participation ratio at Γ", "per cent of the infrared intensity at Γ, by the Born charges of every cell"], "by_wavenumber_per_cm": {"0 to 100": [11.1, 0.535, 22.1, 0.19, 1.6], "100 to 200": [18.5, 0.346, 23.0, 0.31, 11.1], "200 to 300": [16.0, 0.32, 17.0, 0.41, 15.8], "300 to 400": [15.2, 0.391, 17.7, 0.39, 17.1], "400 to 500": [11.2, 0.399, 11.6, 0.39, 11.3], "500 to 600": [7.5, 0.219, 3.6, 0.26, 7.2], "600 to 700": [7.6, 0.177, 2.4, 0.18, 14.3], "700 to 800": [7.0, 0.183, 1.8, 0.16, 12.6], "800 to 900": [4.5, 0.132, 0.7, 0.08, 7.2], "900 to 1000": [1.3, 0.054, 0.1, 0.03, 1.8], "1000 to 1100": [0.1, 0.007, 0.0, 0.02, 0.1]}}, "dielectric_response": {"method": "Perturbation theory in r²SCAN+rVV10 by our DFT code, on a shifted 2×2×2 mesh, with the ions' part from the harmonic modes at Γ. One soft mode can dominate that part in a cell, so these are medians over every cell.", "known_error": "These weren't themselves checked against measurements. In 356 oxide cells both constants were a median 2% above those of a method in VASP, whose static constant erred by about 25% against measured oxides. That one was 1.6 to 1.8 times too high for five of nine films with much La or Zr, and only 0.4 to 0.6 of the four highest measured constants, those of Nb₂O₅, SrTa₂O₆, LaLuO₃ and a bismuth borate.", "electronic_dielectric_constant": 3.96, "static_dielectric_constant": 18.5, "mean_born_charges_e": {"Al": 2.54, "La": 3.99, "N": -2.7, "O": -2.32}}, "run_times": ["r²SCAN+rVV10 relaxation, perturbation theory with a field and Allen–Feldman sums in our DFT code, 6 runs (100 to 102 atoms): 447 to 739 s each on 16 vCPUs (AMD EPYC)."]}